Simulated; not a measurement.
{"formula": "Ta2MoO6", "space_group": "C2/m", "property": "surface energy and band edges", "of": {"face": "(1 0 0)", "termination": "Mo, with O at 1.17 Å beneath it as cut"}, "method": {"name": "r²SCAN on a slab, with HSE06 for the band edges that are marked so", "program": "dft", "known_error": "Magnets with a gap are untested, and on ten faces of other crystals ionisation energies were on average 0.8 eV too low in r²SCAN and 0.4 eV off in HSE06, and up to 1.7 and 1.1 too low."}, "notes": ["The slab was started in the crystal's magnetic order, and no other was tried at the face.", "The band edges are the crystal's own, and leave out the face's states in the gap.", "The moments are sizes, for each element's outermost atoms, however deep those lie. Each is within a sphere whose radius is about 0.4 of its atom's shortest bond, so a change in that bond at the face changes the value by that alone.", "The cut isn't flat, but goes round some atoms.", "The cut breaks 12.9 Mo–O (2.12 to 2.19 Å) bonds per nm², for the two new faces together.", "The slab's atoms weren't shaken in DFT, so any distortion that orders the orbitals at the face may have been missed. In our tests with a U on six faces whose ions have a choice of orbitals, shaking lowered two surface energies, by 12 and 23%.", "The slab is bare and stoichiometric. A learned potential (PET-OMat) chose its cut and starting positions, from which r²SCAN relaxed it, with its middle held. A reconstruction may have been missed.", "The values leave out spin–orbit coupling.", "The remaining notes are on the crystal's structure and ground state.", "r²SCAN can choose the wrong magnetic order, or give one to a crystal that really has none."], "caution": "Some of these results are doubtful; see the notes after them.", "values": {"surface_energy_J_per_m2": 1.1, "ionisation_energy_eV": 4.1, "electron_affinity_eV": 3.63, "ionisation_energy_hse06_eV": 4.66, "electron_affinity_hse06_eV": 3.49, "gap_at_face_eV": 0.28, "filled_surface_states_above_valence_top_eV": 0.19, "tensile_surface_stress_averaged_over_directions_N_per_m": -3.6, "outer_atoms_move_out_from_slab_middle_A": {"Mo": -0.24}, "moment_within_spheres_of_topmost_atoms_μB": {"Mo": 2.45}, "their_moment_within_spheres_in_the_crystal_μB": {"Mo": 1.6}}, "structure": {"cell": {"a": 10.368, "b": 8.918, "c": 5.198, "beta": 118.56}, "sites": [["Ta", "4g", 0, 0.1481, 0], ["Ta", "4h", 0, 0.33, 0.5], ["Mo", "4i", 0.2587, 0, 0.7595], ["O", "4i", 0.1298, 0, 0.3124], ["O", "4i", 0.3835, 0, 0.2398], ["O", "8j", 0.1155, 0.3266, 0.2903], ["O", "8j", 0.1197, 0.1724, 0.792]], "relaxed_in": "r²SCAN", "starting_structure": "a calculated one from the Alexandria database", "slab": {"atoms": 180, "thickness_A": 22.8, "surface_cell": {"a": 8.92, "b": 10.4, "gamma": 90.0}}}, "ground_state": {"method": "r²SCAN", "program": "dft", "energy_above_hull_meV_per_atom": 180, "magnetic_order": "antiferromagnetic"}, "notes_on_the_results": {"notes": ["In r²SCAN+U (U = 2.7 eV on Mo) the crystal has a gap of 0.25 eV. Here it's relaxed and cut without the U, which our slabs keep only for closed shells, or for magnets with a clear gap. The slab's d or f electrons may still have settled in other orbitals than the crystal's, which isn't checked directly.", "Another cut of this face gives 1.1 J/m².", "The remaining notes are on the crystal's structure and ground state.", "The crystal's relaxation began in space group P-31m with 9 atoms in the primitive cell, and didn't keep that symmetry.", "Another structure of this formula, one built by analogy with a form of CrTa₂O₆, in space group P4_2/mnm, lies 93 meV per atom below the crystal.", "The pattern of the opposed spins is in doubt, since the order that was lowest in rougher runs seems to lack a change of structure by which the ground state gained.", "Without a U, the gap in r²SCAN of a compound with moments on an open d shell can be several times too narrow."]}, "run_times": {"this_property": ["The learned potential PET-OMat, first guess at the structure, which DFT may not use (36 atoms): 13 s on 4 vCPUs (AMD EPYC).", "The learned potential PET-OMat, screening and relaxations of candidate slabs, 5 runs: from 9 s (at most 96 atoms) to 16 min (at most 200 atoms, 11 faces) on 16 vCPUs (AMD EPYC), summing to 30 min.", "r²SCAN relaxation in a fixed cell, 12 runs (spin-polarised, cell with vacuum): from 2.5 min (108 atoms, 9 k-points, 9 steps) to 30 min (216 atoms, 6 k-points, 23 steps) on 16 vCPUs (AMD EPYC), summing to 95 min.", "r²SCAN single point, 19 runs (spin-polarised): from 27 s (36 atoms, 72 k-points) to 16 min (216 atoms, 6 k-points, cell with vacuum) on 16 vCPUs, summing to 53 min.", "r²SCAN single point with band energies, 8 runs (spin-polarised): from 11 s (36 atoms, 18 k-points, bands at 1 k-point) to 13 min (216 atoms, 6 k-points, bands at 14 k-points, cell with vacuum) on 16 vCPUs, summing to 51 min.", "HSE06 single point with band energies (36 atoms, 18 k-points, bands at 3 k-points, spin-polarised): 81 s on 16 vCPUs (AMD EPYC).", "HSE06 single point, 4 runs (spin-polarised, cell with vacuum): from 5.9 min (72 atoms, 6 k-points) to 12 min (108 atoms, 4 k-points) on 16 vCPUs (AMD EPYC), summing to 36 min.", "Together these used 71 vCPU-hours.", "These runs were for 6 cuts of its faces together."]}}